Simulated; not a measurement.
{"formula": "ZnO", "space_group": "P6_3mc", "property": "orbital make-up of the electronic states", "method": {"name": "r²SCAN, with Löwdin's projections of the states", "program": "our DFT code", "known_error": "In our tests on 61 crystals, our DFT code and VASP agreed within 0.05 eV on a centre and 1 point on a share nine times in ten, but another choice of orbitals often changes a share by 10 to 60% of itself, and typically moves a centre by 0.1 eV, or by 0.3 for an early metal's d and 0.7 for a metal's p."}, "notes": ["Our DFT code projects the states on free atoms' orbitals, made orthogonal by Löwdin's method, and our own script averages over energy, so counts and shares are approximate.", "A shell's centre is the mean energy of the middle 80% of its filled states, over all its element's atoms, and its marks are the means around their 10% and 90% points. Its count includes its share of the bonds, so a formally empty shell has one too.", "What a shell has below the lowest energy that is counted, as in the 2s bands of N, O and F, is left out, so its count can be short.", "In our tests against measurement (in arXiv:1505.05245 and arXiv:2007.11150), r²SCAN put the d states of Zn and Cd 1.6 to 3.2 eV too high.", "Energies are from the valence-band top, and states are counted down to −12 eV, or −17 for Zn 3d. A shell may have gaps between its marks, so its centre is a mean and needn't be a level. Weight in a distant band can pull a mark far out, and the centre too.", "The shares of the highest filled and the lowest empty state are means over any states that are degenerate with them. Those within 0.3 eV can differ, since a flatter band nearby can outweigh that state.", "The remaining notes are on the crystal's structure and ground state.", "A crystal with this formula and space group has been made, but this one began from another, predicted structure, and needn't have the same arrangement of atoms.", "The gap of an oxide of Zn, Cd, In or tetravalent Sn in r²SCAN is often half the real one."], "caution": "Some of these results are doubtful; see the notes after them.", "values": {"filled_shells": {"Zn 3d": {"electrons_per_atom": 9.9, "centre_eV": -4.63, "lower_mark_eV": -5.8, "upper_mark_eV": -2.3}, "O 2p": {"electrons_per_atom": 5.4, "centre_eV": -3.14, "lower_mark_eV": -5.9, "upper_mark_eV": -0.8}}, "shares_within_0.3_eV_of_the_valence_band_top_percent": {"O 2p": 74, "Zn 3d": 25, "the rest": 1}, "shares_within_0.3_eV_of_the_conduction_band_bottom_percent": {"O 2p": 9, "Zn 3d": 1, "the rest": 90}, "shares_of_the_highest_filled_state_percent": {"O 2p": 74, "Zn 3d": 25, "the rest": 1}, "shares_of_the_lowest_empty_state_percent": {"the rest": 100}}, "structure": {"cell": {"a": 3.226, "c": 10.473}, "sites": [["Zn", "2a", 0, 0, 0], ["Zn", "2b", "1/3", "2/3", 0.2502], ["O", "2a", 0, 0, 0.1887], ["O", "2b", "1/3", "2/3", 0.4385]], "relaxed_in": "r²SCAN", "starting_structure": "a calculated one from the Open Quantum Materials Database"}, "ground_state": {"method": "r²SCAN", "program": "our DFT code", "energy_above_hull_meV_per_atom": 0, "magnetic_order": "none"}, "notes_on_the_results": {"notes": ["The rest of the states lies in shells that aren't named, such as most elements' outer s, or in no orbital, as between the atoms. At the conduction-band bottom it is so large that the named shells are a poor description. Most metals' empty p shells aren't projected on, so their neighbours' counts and shares take in part of that weight."]}, "run_times": {"this_property": ["Our DFT code, r²SCAN single point with density of states (8 atoms, 243 k-points, 2,400-point k-mesh for the density of states): 21 s on 4 vCPUs (AMD EPYC)."]}}